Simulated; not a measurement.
{"formula": "La4Bi3N2", "space_group": "C2/m", "property": "relaxed structure and formation energy", "method": {"name": "r²SCAN+rVV10", "program": "our DFT code"}, "notes": ["A learned potential took the relaxation's first steps, and DFT finished it. No distortion of lower symmetry was looked for, except any that an order of spins or orbitals brings, so the crystal may be unstable against one.", "The hull is built from a list of measured and predicted phases of these elements, in the same method. Most of those were relaxed by a learned potential and then loosely by DFT, which in a few left the potential's cell as it was.", "Without spin–orbit coupling, which lowers free atoms of Tl, Pb, Bi and Po, the cohesive energy is too high.", "The states at the Fermi level are averaged over about 0.1 eV.", "A label such as La1 counts that element's sites, in the structure's order.", "The formation energy is relative to double hcp La, rhombohedral Bi and N₂ molecules.", "Our list of phases has no other structure of this formula, so none was compared."], "structure": {"cell": {"a": 14.997, "b": 4.288, "c": 10.322, "beta": 124.69}, "sites": [["La", "4i", 0.1259, 0, 0.3984], ["La", "4i", 0.3042, 0, 0.8463], ["Bi", "2a", 0, 0, 0], ["Bi", "4i", 0.4156, 0, 0.3256], ["N", "4i", 0.3024, 0, 0.6374]], "relaxed_in": "r²SCAN+rVV10", "before_relaxation": {"source": "a calculated one from the Alexandria database", "space_group": "C2/m", "cell": {"a": 15.377, "b": 4.236, "c": 10.602, "beta": 125.2}, "sites": [["La", "4i", 0.1276, 0, 0.3985], ["La", "4i", 0.3037, 0, 0.8409], ["Bi", "2a", 0, 0, 0], ["Bi", "4i", 0.4172, 0, 0.3254], ["N", "4i", 0.3011, 0, 0.6353]]}}, "values": {"formation_energy_eV_per_atom": -1.243, "energy_above_hull_meV_per_atom": 109, "cohesive_energy_eV_per_atom": 5.04, "band_gap_eV": 0.0, "states_at_fermi_level_per_eV_per_atom": 0.45, "unenhanced_sommerfeld_coefficient_mJ_per_K2_per_mol_of_atoms": 1.06, "density_g_per_cm3": 7.37, "volume_Å3_per_atom": 30.32, "magnetic_order": "none", "formation_energy_with_spin_orbit_eV_per_atom": -1.261, "band_gap_with_spin_orbit_eV": 0.0, "states_at_fermi_level_with_spin_orbit_per_eV_per_atom": 0.42, "dimensions_of_bonding": 3, "is_polar": false, "nearest_neighbours_Å": {"La–N": 2.14, "Bi–Bi": 3.0, "La–Bi": 3.23}, "neighbours": {"La1": "3 N (1 at 2.38 and 2 at 2.52 Å), 5 Bi (1 at 3.41, 2 at 3.52 and 2 at 3.89 Å) and 5 La (2 at 3.74, 1 at 3.80 and 2 at 3.88 Å)", "La2": "1 N at 2.14 Å, 4 Bi (2 at 3.23 and 2 at 3.46 Å) and 3 La (1 at 3.80 and 2 at 3.88 Å)", "Bi1": "6 La (4 at 3.23 and 2 at 3.41 Å)", "Bi2": "1 Bi at 3.00 Å and 6 La (2 at 3.46, 2 at 3.52 and 2 at 3.89 Å) [1 more La at 4.23 Å]", "N": "4 La (1 at 2.14, 1 at 2.38 and 2 at 2.52 Å) [NLa₄ tetrahedron, uneven bonds, angles 99 to 117°]"}, "lowest_mixture_of_other_formulas": [{"formula": "La2BiN", "space_group": "P4/nmm", "share_of_atoms": 0.889, "formation_energy_eV_per_atom": -1.521, "structure_is_from": "the Materials Project"}, {"formula": "Bi", "share_of_atoms": 0.111}], "energy_above_that_mixture_meV_per_atom": 109}, "notes_on_the_results": {"notes": ["The values with spin–orbit coupling rest on a further run, with no atom moved. All the others leave it out. In our tests on six compounds, our DFT code and VASP differed by 0.01 eV per atom on average in the coupling's effect on the formation energy. The coupling's change in the states at the Fermi level is only rough, above all near a band's edge, since its tetrahedra aren't corrected for the bands' curvature.", "Through its 3 N, La1 shares edges with 2 La, and corners with 5 La (La–N–La 113 to 117°). Through its 1 N, La2 shares corners with 3 La (La–N–La 113 to 114°). That count leaves out Bi.", "No lower state came from starting with parallel spins."], "on_the_method": {"known_error": "On compounds with a large volume per atom in our tests, it missed measured formation enthalpies by 0.06 eV per atom and volumes by 1.7% on average. Its competing phases and elements may have used any of our builds. Put on one zero, their energies agreed within 0.13 meV per atom in nine of ten, but about one magnetic run in fifty ended in another state."}}, "run_times": {"relaxation_and_ground_state": ["The learned potential PET-MAD, first guess at the structure, which DFT may not use (9 atoms): 15 s on 4 vCPUs (AMD EPYC).", "Our DFT code, r²SCAN+rVV10 single point, 2 runs (9 atoms): 17 s (48 k-points, spin-polarised) and 18 s (135 k-points, light settings) on 4 vCPUs (AMD EPYC).", "Our DFT code, r²SCAN+rVV10 single point, 3 runs (9 atoms): from 10 s (135 k-points, spin-polarised, light settings) to 13 s (375 k-points) on 16 vCPUs (AMD EPYC), summing to 33 s.", "Our DFT code, r²SCAN+rVV10 relaxation, 2 runs (9 atoms): 23 s (375 k-points, 6 steps) and 24 s (144 k-points, 7 steps) on 16 vCPUs (AMD EPYC).", "Our DFT code, r²SCAN+rVV10 single point with band energies (9 atoms, 200 k-points, bands at 225 k-points): 15 s on 16 vCPUs (AMD EPYC).", "Our DFT code, r²SCAN+rVV10 single point with density of states (9 atoms, 81 k-points, 648-point k-mesh for the density of states): 12 s on 16 vCPUs (AMD EPYC).", "Our DFT code, r²SCAN+rVV10+SOC single point with density of states (9 atoms, 81 k-points, 648-point k-mesh for the density of states): 44 s on 16 vCPUs (AMD EPYC).", "Together these used 44 vCPU-minutes."]}}